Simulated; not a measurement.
{"formula": "CaAl2O4", "space_group": "P2_1/c", "property": "relaxed structure and formation energy", "method": {"name": "r²SCAN", "program": "dft", "known_error": "On oxides and halides in our tests, it missed measured formation enthalpies by 0.07 eV per atom and volumes by 1% on average. Its competing phases and elements may have used any of our builds. Put on one zero, their energies agreed within 0.13 meV per atom in nine of ten, but about one magnetic run in fifty ended in another state."}, "notes": ["A learned potential took the relaxation's first steps, and DFT finished it. No distortion of lower symmetry was looked for, except any that an order of spins or orbitals brings, so the crystal may be unstable against one.", "The hull is built from a list of measured and predicted phases of these elements, in the same method. Most of those were relaxed by a learned potential and then loosely by DFT, which in a few left the potential's cell as it was.", "A label such as Ca1 counts that element's sites, in the structure's order.", "The measured crystal that matches it was made under high pressure, and may be only metastable at normal pressure.", "The formation energy is relative to fcc Ca, fcc Al and O₂ molecules.", "A real form can lie above another if it is made at high pressure or temperature. DFT can also misrank two forms, as r²SCAN puts rutile above anatase, and hcp Co above bcc.", "The relaxed crystal is itself among the listed phases, one from the Materials Project.", "The gap in r²SCAN is typically 20 to 30% too narrow, by our tests."], "structure": {"cell": {"a": 7.937, "b": 8.604, "c": 10.274, "beta": 94.99}, "sites": [["Ca", "4e", 0.0008, 0.2141, 0.128], ["Ca", "4e", 0.4653, 0.2413, 0.1461], ["Al", "4e", 0.1787, 0.5559, 0.1388], ["Al", "4e", 0.2255, 0.0591, 0.3682], ["Al", "4e", 0.2934, 0.6081, 0.6162], ["Al", "4e", 0.304, 0.0976, 0.8901], ["O", "4e", 0.0212, 0.5156, 0.8301], ["O", "4e", 0.151, 0.7424, 0.0726], ["O", "4e", 0.2147, 0.0654, 0.0393], ["O", "4e", 0.23, 0.2442, 0.2921], ["O", "4e", 0.2712, 0.0777, 0.5376], ["O", "4e", 0.2844, 0.5752, 0.2974], ["O", "4e", 0.3495, 0.5665, 0.7824], ["O", "4e", 0.4886, 0.6578, 0.5612]], "relaxed_in": "r²SCAN", "before_relaxation": {"source": "a measured one from the Crystallography Open Database", "space_group": "P2_1/c", "cell": {"a": 7.972, "b": 8.628, "c": 10.263, "beta": 94.8}, "sites": [["Ca", "4e", 0.0051, 0.2154, 0.1269], ["Ca", "4e", 0.4663, 0.2431, 0.1465], ["Al", "4e", 0.1779, 0.5566, 0.1388], ["Al", "4e", 0.2236, 0.0605, 0.3666], ["Al", "4e", 0.2937, 0.6053, 0.6184], ["Al", "4e", 0.3049, 0.0952, 0.8909], ["O", "4e", 0.0222, 0.5149, 0.8305], ["O", "4e", 0.1529, 0.7443, 0.0732], ["O", "4e", 0.2184, 0.0627, 0.0383], ["O", "4e", 0.2325, 0.2441, 0.2949], ["O", "4e", 0.2674, 0.0742, 0.5346], ["O", "4e", 0.2847, 0.5745, 0.295], ["O", "4e", 0.3492, 0.5659, 0.7826], ["O", "4e", 0.4886, 0.6591, 0.5677]]}}, "values": {"formation_energy_eV_per_atom": -3.316, "energy_above_hull_meV_per_atom": 10, "cohesive_energy_eV_per_atom": 6.26, "band_gap_eV": 5.25, "gap_is_direct": false, "least_direct_gap_eV": 5.29, "density_g_per_cm3": 3.0, "volume_Å3_per_atom": 12.48, "magnetic_order": "none", "dimensions_of_bonding": 3, "is_polar": false, "nearest_neighbours_Å": {"Al–O": 1.74, "Ca–O": 2.29}, "neighbours": {"Ca1": "7 O (4 at 2.33 to 2.38 and 3 at 2.73 to 3.00 Å) [2 more O at 3.34 to 3.41 Å]", "Ca2": "6 O at 2.29 to 2.66 Å [2 more O at 3.12 to 3.17 Å]", "Al1, Al2, Al3 and Al4": "4 O at 1.74 to 1.78 Å [AlO₄ tetrahedron, angles 101 to 120°]", "O1 and O3": "2 Al at 1.76 to 1.78 Å (111 to 131° apart) and 2 Ca (1 at 2.37 and 1 at 2.66 to 2.86 Å)", "O2, O7 and O8": "2 Al at 1.74 to 1.76 Å (120 to 132° apart) and 1 Ca at 2.29 to 2.33 Å", "O4 and O6": "2 Al at 1.76 to 1.78 Å (115 to 117° apart) and 2 Ca at 2.38 to 2.73 Å", "O5": "2 Al at 1.75 Å (118° apart) and 2 Ca at 2.40 and 3.00 Å"}, "shortest_distances_of_other_pairs_Å": {"Al–Al": 2.93, "Ca–Al": 3.08, "Ca–Ca": 3.68}, "lowest_mixture_of_other_formulas": [{"formula": "Ca5Al6O14", "space_group": "Cmc2_1", "share_of_atoms": 0.51, "formation_energy_eV_per_atom": -3.314, "structure_is_from": "the Materials Project"}, {"formula": "CaAl4O7", "space_group": "C2/c", "share_of_atoms": 0.49, "formation_energy_eV_per_atom": -3.317, "structure_is_from": "the Materials Project"}], "energy_above_that_mixture_meV_per_atom": -1}, "measured": ["Measured at an unlisted temperature: a = 7.972 Å, b = 8.628 Å, c = 10.263 Å and β = 94.80° (Lazic et al., Zeitschrift für Kristallographie 222, 690, 2007; COD 9013917). That crystal was made under high pressure. The relaxed volume is 0.6% smaller. In the measured cell, the relaxed fractional coordinates put every atom within 0.07 Å of its measured place.", "Measured: density 2.94 g/cm³ (krotite).", "Measured: density 2.98 g/cm³ (monoclinic, 298 K).", "Measured: density 2.98 g/cm³.", "Measured: formation enthalpy -2326.3 kJ/mol (298.15 K).", "Measured: formation enthalpy -2327 kJ/mol (298 K).", "Measured: volume 12.76 Å³/atom (diffraction).", "Measured: volume 12.73 Å³/atom (diffraction)."], "notes_on_the_results": {"notes": ["Through its 7 O, Ca1 shares a face with 1 Ca, edges with 3 Al, and corners with 3 Ca and 8 Al. Through its 6 O, Ca2 shares a face with 1 Ca, an edge with 1 Al, and corners with 1 Ca (Ca–O–Ca 110°) and 10 Al. Through its 4 O, Al1 shares edges with 2 Ca, and corners with 3 Ca and 4 Al (Al–O–Al 115 to 131°). Through their 4 O, Al2 and Al4 each share an edge with 1 Ca, and corners with 5 Ca and 4 Al (Al–O–Al 111 to 132°). Through its 4 O, Al3 shares corners with 5 Ca and 4 Al (Al–O–Al 111 to 132°).", "The crystal lies 10 meV per atom above another structure of this formula, one from the Materials Project in space group P2_1/m. That structure has a formation energy of −3.327 eV per atom and 10.3 Å³ per atom, and is listed with 14 atoms in its primitive cell. On its own mesh of k-points, that structure's gap is 5.7 eV in r²SCAN. The Materials Project or the COD lists a sample in that space group.", "No moments survive from a start with parallel spins.", "The band gap is indirect, from the zone-boundary point k = (0.5, 0.5, −0.5) to Γ. The least direct gap lies at Γ. Here k is in the reciprocal axes of the conventional cell."]}, "run_times": {"relaxation_and_ground_state": ["The learned potential PET-MAD, first guess at the structure, which DFT may not use (56 atoms): 18 s on 4 vCPUs (AMD EPYC).", "r²SCAN single point, 2 runs (56 atoms): 13 s (18 k-points, spin-polarised) and 26 s (60 k-points) on 16 vCPUs (AMD EPYC).", "r²SCAN relaxation (56 atoms, 18 k-points, 5 steps): 23 s on 16 vCPUs (AMD EPYC).", "r²SCAN single point with band energies, 2 runs (56 atoms, 18 k-points): 20 s (bands at 34 k-points) and 39 s (bands at 60 k-points) on 16 vCPUs (AMD EPYC).", "Together these used 33 vCPU-minutes."]}}